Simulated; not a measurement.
{"formula": "AlCmO3", "space_group": "R-3c", "property": "electric field gradients and quadrupole couplings", "method": {"name": "r²SCAN", "program": "dft", "known_error": "In our tests on 74 crystals, none a known magnet or with a U, 83 quadrupole couplings lay typically 10% from the measured ones, but small ones can be far off, and in four salts with nearly degenerate d orbitals Fe's Mössbauer splittings were mostly 1.6 to 3 times too large."}, "notes": ["The gradients are for atoms at rest. Vzz is the tensor's principal value of largest size. A coupling is the size of eQVzz/h, for the isotope's tabulated quadrupole moment Q (Stone, IAEA, INDC(NDS)-0833, 2021).", "Spin–orbit coupling is left out, which can move the gradients at and beside Cm. In our tests it moved some heavy elements' by next to nothing, and Bi's in Bi₂Se₃ by over half.", "The gradients are those of the magnetic state, whose order, uneven filling of the orbitals or slight distortion can give a site a gradient or an asymmetry that the structure's symmetry forbids. Where it makes a site's atoms differ, the largest is given. An NQR line leaves out the hyperfine field of that order, which would split it.", "The remaining notes are on the crystal's structure and ground state.", "Nearly all the compounds of Cm from which the hull is built are copies of like elements' compounds, so a missing competing phase is likelier than usual.", "The gap in r²SCAN is typically 20 to 30% too narrow, by our tests.", "With spin–orbit coupling a gap in r²SCAN is usually too narrow, so it needn't be nearer the real one than the gap without.", "r²SCAN can choose the wrong magnetic order, or give one to a crystal that really has none."], "values": {"sites": {"Al": {"Vzz_1e21_V_per_m2": 0.21, "asymmetry": 0.0, "Vzz_axis": "along c", "isotope": "27Al", "quadrupole_coupling_size_MHz": 0.759, "highest_NQR_line_MHz": 0.228}, "Cm": {"Vzz_1e21_V_per_m2": null}, "O": {"Vzz_1e21_V_per_m2": 2.06, "asymmetry": 0.64, "isotope": "17O", "quadrupole_coupling_size_MHz": 1.27, "highest_NQR_line_MHz": 0.358}}}, "structure": {"cell": {"a": 5.333, "c": 12.881}, "sites": [["Al", "6b", 0, 0, 0], ["Cm", "6a", 0, 0, 0.25], ["O", "18e", 0.4444, 0, 0.25]], "relaxed_in": "r²SCAN", "starting_structure": "a guess, made by putting other elements into another crystal's structure, with its cell estimated from like compounds, by learned potentials and a fit to DFT's volumes"}, "ground_state": {"method": "r²SCAN", "program": "dft", "energy_above_hull_meV_per_atom": 0, "magnetic_order": "antiferromagnetic"}, "notes_on_the_results": {"notes": ["In 10²¹ V/m², Vzz comes out as +21.5 (asymmetry 0.00) at Cm. That isn't given as a value, since the f shell may be partly filled, and this calculation can't be relied on for which of its orbitals are filled.", "By Löwdin's projections, Al's p orbital along the axis of Vzz holds 0.45 electrons, and the two across it 0.45 each on average. These counts move charge from anions to cations, so they compare only between sites with like neighbours, and to about 0.03 electron. In our tests an imbalance of under 0.2 electron followed the gradient poorly."]}, "run_times": {"this_property": ["r²SCAN single point with electric field gradients (10 atoms, 7×7×7 k-mesh, spin-polarised): 49 s on 4 vCPUs (Intel Xeon).", "r²SCAN single point (10 atoms, 7×7×7 k-mesh, spin-polarised): 46 s on 4 vCPUs (Intel Xeon).", "Together these used 6.3 vCPU-minutes."]}}